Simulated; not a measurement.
{"formula": "Mg5InGa4", "space_group": "P4/mmm", "property": "relaxed structure and formation energy", "method": {"name": "r²SCAN", "program": "dft", "known_error": "On alloys and other crystals with few anions or none in our tests, it missed measured formation enthalpies by 0.05 eV per atom and volumes by 1.5% on average. Its competing phases and elements may have used any of our builds. Put on one zero, their energies agreed within 0.13 meV per atom in nine of ten, but about one magnetic run in fifty ended in another state."}, "notes": ["DFT took every step of the relaxation. No distortion of lower symmetry was looked for, except any that an order of spins or orbitals brings, so the crystal may be unstable against one.", "The hull is built from a list of measured and predicted phases of these elements, in the same method. Most of those were relaxed by a learned potential and then loosely by DFT, which in a few left the potential's cell as it was.", "The states at the Fermi level are averaged over about 0.1 eV.", "A label such as Mg1 counts that element's sites, in the structure's order.", "The formation energy is relative to hcp Mg, tetragonal In and α-Ga.", "Our list of phases has no other structure of this formula, so none was compared."], "caution": "Some of these results are doubtful; see the notes after them.", "values": {"formation_energy_eV_per_atom": -0.114, "energy_above_hull_meV_per_atom": 52, "cohesive_energy_eV_per_atom": 2.34, "band_gap_eV": 0.0, "states_at_fermi_level_per_eV_per_atom": 0.34, "unenhanced_sommerfeld_coefficient_mJ_per_K2_per_mol_of_atoms": 0.81, "density_g_per_cm3": 4.39, "volume_Å3_per_atom": 19.51, "magnetic_order": "none", "dimensions_of_bonding": 3, "is_polar": false, "nearest_neighbours_Å": {"Mg–Ga": 2.88, "Mg–In": 3.15}, "neighbours": {"Mg1": "8 Ga at 2.88 Å and 6 Mg (4 at 3.33 and 2 at 3.34 Å)", "Mg2": "8 Ga (4 at 2.89 and 4 at 2.90 Å) and 6 Mg (4 at 3.33, 1 at 3.34 and 1 at 3.37 Å)", "Mg3": "4 Ga at 2.90 Å, 4 In at 3.15 Å and 5 Mg (4 at 3.33 and 1 at 3.37 Å)", "In": "8 Mg at 3.15 Å and 4 In at 3.33 Å", "Ga1": "8 Mg (4 at 2.88 and 4 at 2.89 Å) and 6 Ga (5 at 3.33 and 1 at 3.36 Å)", "Ga2": "8 Mg at 2.90 Å and 5 Ga (4 at 3.33 and 1 at 3.36 Å)"}, "shortest_distances_of_other_pairs_Å": {"In–Ga": 3.77}, "lowest_mixture_of_other_formulas": [{"formula": "MgGa", "space_group": "Cmcm", "share_of_atoms": 0.8, "formation_energy_eV_per_atom": -0.173, "structure_is_by_analogy": true}, {"formula": "MgIn", "space_group": "P4/mmm", "share_of_atoms": 0.2, "formation_energy_eV_per_atom": -0.136, "structure_is_from": "the Materials Project"}], "energy_above_that_mixture_meV_per_atom": 52, "lower_form_from_a_second_start": {"space_group": "P4/mmm", "cell": {"a": 3.082, "c": 20.353}, "sites": [["Mg", "1a", 0, 0, 0], ["Mg", "2g", 0, 0, 0.1939], ["Mg", "2g", 0, 0, 0.3864], ["In", "1d", 0.5, 0.5, 0.5], ["Ga", "2h", 0.5, 0.5, 0.0972], ["Ga", "2h", 0.5, 0.5, 0.2906]]}}, "structure": {"cell": {"a": 3.329, "c": 17.6}, "sites": [["Mg", "1a", 0, 0, 0], ["Mg", "2g", 0, 0, 0.1898], ["Mg", "2g", 0, 0, 0.3815], ["In", "1d", 0.5, 0.5, 0.5], ["Ga", "2h", 0.5, 0.5, 0.0947], ["Ga", "2h", 0.5, 0.5, 0.2857]], "relaxed_in": "r²SCAN", "before_relaxation": {"source": "a calculated one from the Alexandria database", "space_group": "P4/mmm", "cell": {"a": 3.39, "c": 17.62}, "sites": [["Mg", "1a", 0, 0, 0], ["Mg", "2g", 0, 0, 0.19], ["Mg", "2g", 0, 0, 0.3818], ["In", "1d", 0.5, 0.5, 0.5], ["Ga", "2h", 0.5, 0.5, 0.0942], ["Ga", "2h", 0.5, 0.5, 0.2874]]}}, "notes_on_the_results": {"notes": ["Started from a learned potential's guess instead, DFT relaxes the crystal into another form, with space group P4/mmm and 19.33 Å³ per atom, which is 10 meV per atom lower, and which the energy above the hull doesn't count.", "Neighbours in that form: Mg1 has 8 Ga at 2.94 Å and 4 Mg at 3.08 Å [cuboctahedron]. Mg2 has 8 Ga at 2.94 Å and 4 Mg at 3.08 Å [cuboctahedron]. Mg3 has 4 Ga at 2.92 Å, 4 Mg at 3.08 Å and 4 In at 3.18 Å [cuboctahedron]. In has 4 In at 3.08 Å and 8 Mg at 3.18 Å [cuboctahedron]. Ga1 has 8 Mg at 2.94 Å and 4 Ga at 3.08 Å [cuboctahedron]. Ga2 has 8 Mg (4 at 2.92 and 4 at 2.94 Å) and 4 Ga at 3.08 Å [cuboctahedron].", "The other values and the later notes are of the crystal, and not of that form.", "The relaxed crystal is itself among the listed phases, one from Alexandria.", "No moments survive from a start with parallel spins."]}, "run_times": {"relaxation_and_ground_state": ["The learned potential PET-MAD, first guess at the structure, which DFT may not use (10 atoms): 18 s on 4 vCPUs (AMD EPYC).", "r²SCAN single point, 8 runs (10 atoms): from 8 s (162 k-points, light settings) to 20 s (162 k-points, spin-polarised, light settings) on 4 vCPUs (AMD EPYC), summing to 1.9 min.", "r²SCAN relaxation, 2 runs (10 atoms, 5 steps): 10 s (64 k-points) and 26 s (196 k-points) on 4 vCPUs (AMD EPYC).", "r²SCAN relaxation, 3 runs (10 atoms): from 8 s (512 k-points, 4 steps) to 12 s (484 k-points, 5 steps) on 16 vCPUs (AMD EPYC), summing to 30 s.", "r²SCAN single point with band energies (10 atoms, 288 k-points, bands at 141 k-points): 9 s on 16 vCPUs (AMD EPYC).", "Together these used 22 vCPU-minutes."]}}